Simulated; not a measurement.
{"formula": "YMg3", "space_group": "P6_3/mmc", "property": "plasma frequency and Fermi velocity", "method": {"name": "r²SCAN", "program": "The DFT code and BoltzTraP2 26.3.1", "known_error": "In our tests on 28 metals, its plasma frequencies missed the measured ones by 13% in the median and were mostly too high, most of all in the magnets Fe and FeSn, at 1.7 and 2.6 times the measured."}, "notes": ["BoltzTraP2 interpolated the bands from 434 irreducible k-points. The sums over the Fermi surface are at 300 K, without spin–orbit coupling. The plasma frequency is Drude's, unscreened. All electrons are taken to have one mean free path λ, which isn't calculated. Correlations that make electrons heavier are left out."], "structure": {"cell": {"a": 6.694, "c": 5.166}, "sites": [["Y", "2c", "1/3", "2/3", 0.25], ["Mg", "6h", 0.8383, 0.6766, 0.25]], "relaxed_in": "r²SCAN", "starting_structure": "a calculated one from the Alexandria database"}, "values": {"plasma_frequency_eV": 3.69, "rms_fermi_velocity_1e5_m_per_s": 4.03, "resistivity_times_mean_free_path_1e-16_ohm_m2": 16.3, "lowest_plasma_frequency_eV": 3.57, "highest_plasma_frequency_eV": 3.74, "resistivity_times_mean_free_path_along_best_axis_1e-16_ohm_m2": 16.3, "resistivity_times_mean_free_path_along_worst_axis_1e-16_ohm_m2": 16.3}, "ground_state": {"method": "r²SCAN", "program": "dft", "energy_above_hull_meV_per_atom": 9, "magnetic_order": "none"}, "notes_on_the_results": {"notes": ["The plasma frequency is 3.74 eV in the ab plane and 3.57 along c, with a root mean square of 3.69. On their own k-mesh, these sums have 0.80 states per eV and atom at the Fermi level.", "The remaining notes are on the crystal's structure and ground state.", "The crystal's relaxation began in space group Cmcm with 8 atoms in the primitive cell, and ended within 0.03 Å of the higher symmetry of space group P6_3/mmc.", "The crystal lies 9 meV per atom above another structure of this formula, one from the Materials Project in space group Fm-3m."]}, "run_times": {"this_property": ["r²SCAN single point with band energies (8 atoms, 252 k-points, bands at 72 k-points): 14 s on 4 vCPUs (AMD EPYC).", "r²SCAN single point with band energies, 4 runs (8 atoms, 252 k-points): from 7 s (bands at 186 k-points) to 10 s (bands at 320 k-points) on 16 vCPUs (AMD EPYC), summing to 36 s.", "BoltzTraP2, band interpolation and Boltzmann transport, 3 runs (8 atoms, 7 bands): from 4 s (72 irreducible k-points) to 5 s (186 irreducible k-points) on 4 vCPUs (AMD EPYC), summing to 13 s.", "Together these used 11 vCPU-minutes."]}}